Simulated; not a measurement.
{"formula": "Cs4Y3USe8", "space_group": "R-3m", "property": "band gap", "method": {"name": "HSE06, without phonons or spin–orbit coupling", "program": "dft", "known_error": "We have no test on such magnets, and in our tests on four magnetic dioxides of actinides HSE06 missed the measured gap by 0.3 eV on average."}, "notes": ["Whether the gap is direct is left open, since the calculated cell is nearly 4 copies of a smaller one, whose bands it folds together.", "HSE06 with spin–orbit coupling isn't set up here for magnets.", "Spin–orbit coupling, which is left out, splits a partly filled f shell, and may change this gap markedly.", "The remaining notes are on the crystal's structure and ground state.", "A partly filled 5f shell has several states in r²SCAN, and a calculation can end in one that is up to 0.1 eV per atom above the lowest, with another gap and another ranking of the magnetic orders.", "The ground state's moments on uranium are the spins alone, without the orbital moments that spin–orbit coupling brings. The real moments on uranium, and their order, may be quite different, or they may vanish.", "r²SCAN puts the filled 5f levels of uranium too high and the empty ones too low, so the real gap may be much wider than r²SCAN's.", "r²SCAN+rVV10 can choose the wrong magnetic order, or give one to a crystal that really has none."], "caution": "Some of these results are doubtful; see the notes after them.", "structure": {"cell": {"a": 8.49, "c": 24.981}, "sites": [["Cs", "3a", 0, 0, 0], ["Cs", "9e", 0.5, 0, 0], ["Y", "9d", 0.5, 0, 0.5], ["U", "3b", 0, 0, 0.5], ["Se", "6c", 0, 0, 0.2288], ["Se", "18h", 0.1636, 0.8364, 0.1038]], "relaxed_in": "r²SCAN+rVV10", "starting_structure": "a calculated one from the Alexandria database"}, "values": {"band_gap_eV": 0.96, "gap_type": null, "least_direct_gap_eV": null, "band_gap_with_spin_orbit_eV": null}, "ground_state": {"method": "r²SCAN+rVV10", "program": "dft", "energy_above_hull_meV_per_atom": 6, "band_gap_eV": 0.1, "band_gap_with_spin_orbit_eV": 0.0, "magnetic_order": "ferromagnetic", "kind_of_order_is_decided_in_this_method": false}, "notes_on_the_results": {"notes": ["HSE06's state is the lower of two that were found with the d or f orbitals filled differently, by 2 meV per atom.", "The remaining notes are on the crystal's structure and ground state.", "The magnetic order is undecided, since the lowest states are too close to rank with confidence."]}, "run_times": {"this_property": ["HSE06 single point with band energies (16 atoms, 16 k-points, bands at 2 k-points, spin-polarised): 4.9 min on 16 vCPUs (Intel Xeon).", "HSE06 single point with band energies, 2 runs (16 atoms, 16 k-points, spin-polarised): 2.7 min (bands at 2 k-points) and 6.2 min (bands at 9 k-points) on 32 vCPUs (Intel Xeon).", "PBEsol+U single point, 2 runs (16 atoms, 9 k-points, spin-polarised): 25 to 61 s each on 4 vCPUs (Intel Xeon).", "PBEsol+U search for the lowest filling of the orbitals (16 atoms, 9 k-points, spin-polarised, light settings): 4.2 min on 4 vCPUs (Intel Xeon).", "Together these used 6.4 vCPU-hours."]}}